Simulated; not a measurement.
{"formula": "Gd2Pd6Si", "space_group": "R-3m", "property": "Mössbauer parameters", "of": {"nucleus": "155Gd"}, "method": {"name": "r²SCAN", "program": "dft", "known_error": "In our tests its isomer shifts missed 17 measured ones by 0.02 mm/s on average, of a range of 0.7."}, "notes": ["The parameters are for atoms at rest. Velocities are for the γ ray of 86.5 keV. The coupling is eQVzz, for the ground level's tabulated quadrupole moment Q of +1270 mb (Stone, IAEA, INDC(NDS)-0833, 2021).", "The isomer shift is against a source in SmPd₃, from the density at the nucleus by a straight line that is fitted to the measured shifts of 17 sites. Thirteen of those sites are in closely related silicides, and none is in an oxide. In our tests on three metals, Vzz was 0.4 to 1.6 times the measured one.", "Spin–orbit coupling is left out, which can move the gradients at and beside Gd. In our tests it moved some heavy elements' by next to nothing, and Bi's in Bi₂Se₃ by over half.", "The gradients are those of the magnetic state, whose order, uneven filling of the orbitals or slight distortion can give a site a gradient or an asymmetry that the structure's symmetry forbids.", "The remaining notes are on the crystal's structure and ground state.", "r²SCAN can choose the wrong magnetic order in a metal."], "caution": "The crystal's structure or ground state is in some doubt; see the notes after the results.", "values": {"sites": {"Gd": {"isomer_shift_mm_per_s": 0.23, "quadrupole_coupling_mm_per_s": 0.83, "Vzz_1e21_V_per_m2": 1.88, "asymmetry": 0, "Vzz_axis": "along c"}}}, "structure": {"cell": {"a": 5.709, "c": 16.902}, "sites": [["Gd", "6c", 0, 0, 0.2702], ["Pd", "18h", 0.164, 0.836, 0.5664], ["Si", "3a", 0, 0, 0]], "relaxed_in": "r²SCAN", "starting_structure": "a guess, made by putting other elements into another crystal's structure, and relaxing or resizing it with learned potentials"}, "ground_state": {"method": "r²SCAN", "program": "dft", "energy_above_hull_meV_per_atom": 0, "magnetic_order": "ferromagnetic", "kind_of_order_is_decided_in_this_method": false}, "notes_on_the_results": {"notes": ["No hyperfine field is given, since in our tests at Eu and Gd its contact part was 3 to 8 times the whole measured field.", "The remaining notes are on the crystal's structure and ground state.", "The magnetic order is undecided, since the lowest states are too close to rank with confidence."]}, "run_times": {"this_property": ["r²SCAN single point with electric field gradients, 2 runs (9 atoms, spin-polarised): 59 s (2,700 k-points) and 4.1 min (11×11×11 k-mesh) on 16 vCPUs."]}}